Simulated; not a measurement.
{"reaction": "Ag(Me-amd) + H2O → Ag(OH) + HMe-amd", "what": "Exchange of Me-amd in (N,N'-dimethylacetamidinato)silver with H2O, in the gas", "ligands": {"Me-amd": "N,N'-dimethylacetamidinato", "OH": "hydroxo"}, "about": "Each species is calculated as one uncharged molecule in vacuum, in its lowest form found, whatever its form in a real solid, liquid or vapour. Molecules are chosen to fill series, and some have never been made.", "series": ["Exchange of Me-amd in M(Me-amd) with H2O, in the gas", "Exchange of X in AgX with H2O, in the gas"], "method": {"program": "The DFT code, in Gaussian basis sets, with all electrons and scalar relativity (X2C).", "structures": "Shapes, conformers and spins were searched with the learned potential OrbMol-v2. The lowest few of each spin were then relaxed in PBE0-D3(BJ), which also gave the harmonic vibrations. That used x2c-TZVPPall on C and H, and the energies' basis on other atoms.", "energies": "Single points on those structures, each with a search for lower electronic states, in x2c-TZVPPall (quadruple zeta from K on) with added diffuse functions, and with no counterpoise correction. Open shells are unrestricted, and so is a singlet where that lowers it. Each species has the spin that is lowest in ωB97M-V, which is the main method. ωB97M(2) is a double hybrid. Its second-order term can fail badly for a partly filled d shell, above all in the first row.", "CCSD(T)": "On restricted Hartree–Fock orbitals, in x2c-TZVPPall, plus MP2's change on going to x2c-QZVPPall with added diffuse functions. Hf to Hg instead have cc-pwCVTZ-PP and cc-pwCVQZ-PP, with core potentials. The valence is correlated, with any shells just under it, and the rest is frozen. It isn't extrapolated to a complete basis.", "thermal_terms": "An ideal gas at 1 bar, of rigid rotors with PBE0-D3(BJ)'s unscaled harmonic vibrations. The entropy of modes under about 100 cm⁻¹ is damped by Grimme's formula. Only one conformer counts, so entropies and free energies of floppy molecules are rough. All the methods share these terms, and the spin–orbit shift.", "charges_and_bond_orders": "Intrinsic charges and spin populations come from the DFT code's own form of intrinsic atomic orbitals, and bond orders are Wiberg–Mayer indices in similar orbitals.", "spin_orbit_coupling": "Its shift is that of self-consistent two-component PBE0, in a triple-zeta basis with spin–orbit core potentials on heavy atoms. A light degenerate radical has its first-order lowering instead, and a free F, Cl or Br atom has its hydride's shift plus that lowering (an atom's from the DFT code's built-in PBE atom)."}, "check_against_measurements": "This reaction counts as unchecked, as the check had too few cases like it. On 30 measured exchange enthalpies (nearly all the mean, per ligand, of replacing all of a centre's halides, methyls or hydrides with HF or water), ωB97M-V is off by a mean of 5 kJ/mol (11%), and passes the marks that were set beforehand.", "check_of_the_search": "Of 139 random reactions that were searched again, with 2.5 times the effort and other random starts, 0 of 263 species and 2 of 32 saddles came out over 4 kJ/mol lower. The largest fall in a barrier was 41 kJ/mol (13%). The reaction enthalpies moved by a mean of 0.1 kJ/mol (0.04%). That leaves out 1 whose repeat hadn't ended.", "products_less_reactants": {"enthalpy_at_298_K_kJ_per_mol": {"ωB97M-V": 48.2, "PBE0-D3(BJ)": 49.1, "r²SCAN-D4": 47.1, "ωB97M(2)": 52.0, "CCSD(T)": 57.2}, "agreement": "The 5 values agree on its sign. They span 10 kJ/mol, or 21% of ωB97M-V's.", "its_parts_kJ_per_mol": {"ωB97M-V electronic energy": 45.2, "spin–orbit shift": 0.2, "PBE0-D3(BJ) zero-point energy": 6.1, "heating to 298 K": -3.4}, "PBE0-D3(BJ)_entropy_at_298_K_J_per_mol_K": 16, "ωB97M-V_Gibbs_energy_at_1_bar_kJ_per_mol": {"298 K": 43, "500 K": 39, "700 K": 35}, "D3(BJ)_dispersion's_part_of_PBE0's_value_kJ_per_mol": 6.0}, "barrier": {"path": "One step, in the reactant's spin, in which one molecule of the co-reactant binds to the centre, and passes a hydrogen to the leaving ligand's donor atom. No other mechanism was searched, and one may be faster. Any complex of the two reactants isn't calculated here. Where a Lewis acid meets a base such as NH3 or H2O, the barrier from their complex can be higher by 100 kJ/mol or more.", "search": "It's the lowest found in 16 tries with the learned potential OrbMol-v2, refined in PBE0-D3(BJ). Only the potential's own saddle, which lies close by, was followed downhill to both sides. ", "check_against_measurements": "This kind of step is unchecked, as the check had no such case. A check on 9 measured activation energies (of β-hydride elimination from alkyls of B, Al and Ga, and of the decay of SiH4, Si2H6 and GeH4) missed its marks, as only 5 gave a saddle in PBE0. With ωB97M-V added for such saddles, 9 of the same cases give one, and ωB97M-V is off by a mean of 10 kJ/mol (6.3%), and most on Si2H6, whose saddle lies under its products. Its changes between like molecules are 83% off, and too few are clear for a verdict.", "notes": ["The saddle lies below the separate reactants, which first bind to each other.", "In enthalpy the saddle lies below the separate products, so parting those takes more than this barrier."], "from_the_separate_reactants_to_the_saddle_without_tunnelling": {"enthalpy_at_298_K_kJ_per_mol": {"ωB97M-V": -63.0, "PBE0-D3(BJ)": -69.4, "r²SCAN-D4": -75.5, "ωB97M(2)": -63.5, "CCSD(T)": -61.1}, "agreement": "The 5 values agree on its sign. They span 14 kJ/mol, or 23% of ωB97M-V's.", "its_parts_kJ_per_mol": {"ωB97M-V electronic energy": -58.1, "spin–orbit shift": -0.1, "PBE0-D3(BJ) zero-point energy": 1.5, "heating to 298 K": -6.2}, "PBE0-D3(BJ)_entropy_at_298_K_J_per_mol_K": -159, "ωB97M-V_Gibbs_energy_at_1_bar_kJ_per_mol": {"298 K": -16, "500 K": 17, "700 K": 50}, "D3(BJ)_dispersion's_part_of_PBE0's_value_kJ_per_mol": -7.5}, "saddle_in_PBE0-D3(BJ)": {"imaginary_wavenumber_cm⁻¹": 546, "breaking": [{"bond": "O–H", "length_Å": 1.146, "order": 0.48}, {"bond": "Ag–N", "length_Å": 2.934, "order": 0.02}], "forming": [{"bond": "N–H", "length_Å": 1.366, "order": 0.39}, {"bond": "Ag–O", "length_Å": 2.229, "order": 0.24}], "moving_hydrogen's_intrinsic_charge_e": 0.33, "centre's_intrinsic_charge_e": 0.65, "atoms_Å": "Ag 0.000 0.000 0.000; C -0.296 -0.167 -4.317; N -0.483 -0.179 -2.888; C -1.625 -0.551 -2.346; C -2.796 -0.949 -3.204; N -1.774 -0.589 -1.026; C -3.040 -0.992 -0.467; H -0.952 0.541 -4.838; H 0.731 0.140 -4.521; H -0.431 -1.151 -4.781; H -3.083 -1.982 -2.995; H -2.585 -0.859 -4.265; H -3.663 -0.328 -2.970; H -3.866 -0.325 -0.746; H -3.334 -2.010 -0.757; H -2.974 -0.978 0.619; O 1.530 0.484 -1.547; H 0.631 0.220 -2.206; H 1.748 1.409 -1.667"}}, "rates": {"method": "Transition-state theory for this one path, with no tunnelling or recrossing, for a free precursor molecule in 100 Pa of the co-reactant. It's capped where the step or its reverse would outrun the collisions of hard spheres 5 Å across. Where the two bind by over about 90 kJ/mol, most of the precursor can be held as their complex, and reacts more slowly than this. It's the forward rate alone, in the high-pressure limit, so a small molecule at a reactor's pressure can be far slower, and a surface far faster. The rates aren't checked against measurements, and an error of 10 kJ/mol changes one 8-fold at 300 °C. The methods share their entropies, whose error can be tenfold too, and isn't in the spread.", "200 °C": {"log10_of_the_rate_per_s": {"ωB97M-V": 2.3, "PBE0-D3(BJ)": 2.2, "r²SCAN-D4": 2.4, "ωB97M(2)": 1.9, "CCSD(T)": 1.3}, "spread_across_methods_in_powers_of_ten": 1.1, "in_ωB97M-V": {"set_by": "the products' parting", "ΔH_kJ_per_mol": 47, "log10_of_the_prefactor_of_exp(−ΔH/RT)_per_s": 7.5}}, "300 °C": {"log10_of_the_rate_per_s": {"ωB97M-V": 3.2, "PBE0-D3(BJ)": 3.1, "r²SCAN-D4": 3.3, "ωB97M(2)": 2.9, "CCSD(T)": 2.4}, "spread_across_methods_in_powers_of_ten": 0.9, "in_ωB97M-V": {"set_by": "the products' parting", "ΔH_kJ_per_mol": 47, "log10_of_the_prefactor_of_exp(−ΔH/RT)_per_s": 7.5}}, "400 °C": {"log10_of_the_rate_per_s": {"ωB97M-V": 3.9, "PBE0-D3(BJ)": 3.8, "r²SCAN-D4": 4.0, "ωB97M(2)": 3.6, "CCSD(T)": 3.2}, "spread_across_methods_in_powers_of_ten": 0.8, "in_ωB97M-V": {"set_by": "the products' parting", "ΔH_kJ_per_mol": 47, "log10_of_the_prefactor_of_exp(−ΔH/RT)_per_s": 7.5}}}, "species": [{"species": "Ag(Me-amd)", "name": "(N,N'-dimethylacetamidinato)silver", "formula": "C4H9AgN2", "spin": "singlet", "spins_tried": ["singlet", "triplet"], "starts_relaxed": {"by the learned potential": 30, "by DFT, until clearly higher": 3}, "in_PBE0-D3(BJ)": {"bonds_to_the_centre": [{"ligand": "Me-amd", "count": 1, "binds": "by 2 of its 2 possible donor atoms", "distances_Å": {"Ag–N": [2.251, 2.256]}, "sum_of_those_bonds'_orders": 0.65, "ligand's_intrinsic_charge_e": -0.6}], "angles_degrees": {"N–Ag–N": [60]}, "centre's_charge_e": {"intrinsic": 0.6, "Bader": 0.55}, "dipole_moment_D": 1.3, "highest_filled_level_eV": -5.08, "orbital_gap_eV": 3.11, "zero_point_energy_kJ_per_mol": 340.8, "entropy_at_298_K_J_per_mol_K": 410, "strongest_harmonic_infrared_bands_[cm⁻¹,km/mol]": [[1428, 167], [1582, 562], [2962, 156], [2971, 118], [3012, 66]], "atoms_Å": "Ag 0.000 0.000 0.000; C -0.159 -1.060 -3.373; N -0.472 -0.984 -1.975; C -1.410 -1.727 -1.418; C -2.230 -2.718 -2.195; N -1.611 -1.568 -0.121; C -2.604 -2.329 0.578; H -1.004 -0.794 -4.023; H 0.642 -0.354 -3.594; H 0.199 -2.051 -3.685; H -2.120 -3.715 -1.763; H -1.948 -2.759 -3.243; H -3.289 -2.459 -2.128; H -3.623 -2.166 0.198; H -2.419 -3.413 0.551; H -2.607 -2.035 1.628"}}, {"species": "H2O", "name": "water", "formula": "H2O", "smiles": "O", "spin": "singlet"}, {"species": "Ag(OH)", "name": "hydroxosilver", "formula": "HAgO", "spin": "singlet", "spins_tried": ["singlet", "triplet"], "starts_relaxed": {"by the learned potential": 14, "by DFT, until clearly higher": 6}, "in_PBE0-D3(BJ)": {"bonds_to_the_centre": [{"ligand": "OH", "count": 1, "distances_Å": {"Ag–O": 2.013}, "bond_order": 0.71, "relaxed_force_constant_N_per_m": 216, "ligand's_intrinsic_charge_e": -0.61}], "centre's_charge_e": {"intrinsic": 0.61, "Bader": 0.56}, "dipole_moment_D": 4.46, "highest_filled_level_eV": -6.87, "orbital_gap_eV": 4.12, "zero_point_energy_kJ_per_mol": 30.9, "entropy_at_298_K_J_per_mol_K": 254, "strongest_harmonic_infrared_bands_[cm⁻¹,km/mol]": [[507, 38], [779, 59], [3886, 35]], "atoms_Å": "Ag 0.000 0.000 0.000; O -0.046 -1.479 1.364; H -0.371 -1.119 2.192"}}, {"species": "HMe-amd", "name": "N,N'-dimethylacetamidine", "formula": "C4H10N2", "smiles": "CN=C(C)NC", "spin": "singlet"}], "run_times": ["search over shapes, conformers and spins, with the learned potential OrbMol-v2, 4 runs (3 to 16 atoms): 13 to 52 s each on 4 vCPUs (AMD EPYC, Intel Xeon).", "PBE0-D3(BJ) relaxations and vibrations, in the DFT code (16 atoms): 294 s on 8 vCPUs (AMD EPYC).", "single points in four functionals, with PBE0's charges and bond orders, in the DFT code, 2 runs (16 to 19 atoms): 176 to 212 s each on 8 vCPUs (AMD EPYC).", "PBE0-D3(BJ) relaxations and vibrations, in the DFT code, 3 runs (3 to 16 atoms): 7 to 192 s each on 4 vCPUs (AMD EPYC).", "single points in four functionals, with PBE0's charges and bond orders, in the DFT code, 3 runs (3 to 16 atoms): 13 to 63 s each on 4 vCPUs (AMD EPYC).", "PBE0 single points without and with spin–orbit coupling, in the DFT code, 4 runs (3 to 16 atoms): 3 to 28 s each on 4 vCPUs (AMD EPYC).", "CCSD(T) in a triple-zeta basis, and MP2 in a quadruple-zeta one, in the DFT code, 3 runs (16 to 19 atoms): 42 to 717 s each on 16 vCPUs (AMD EPYC).", "CCSD(T) in a triple-zeta basis, and MP2 in a quadruple-zeta one, in the DFT code, 2 runs (3 atoms): 3 to 9 s each on 4 vCPUs (AMD EPYC).", "search for the saddle point, with the learned potential OrbMol-v2 (19 atoms): 122 s on 4 vCPUs (Intel Xeon).", "PBE0-D3(BJ) saddle search and vibrations, in the DFT code (19 atoms): 205 s on 8 vCPUs (AMD EPYC).", "PBE0 single points without and with spin–orbit coupling, in the DFT code (19 atoms): 21 s on 8 vCPUs (AMD EPYC)."]}